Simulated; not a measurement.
{"formula": "Hf3Zr4", "space_group": "P6_3/m", "property": "orbital make-up of the electronic states", "method": {"name": "r²SCAN, with Löwdin's projections of the states", "program": "our DFT code", "known_error": "In our tests on 61 crystals, our DFT code and VASP agreed within 0.05 eV on a centre and 1 point on a share nine times in ten, but another choice of orbitals often changes a share by 10 to 60% of itself, and typically moves a centre by 0.1 eV, or by 0.3 for an early metal's d and 0.7 for a metal's p."}, "notes": ["Our DFT code projects the states on free atoms' orbitals, made orthogonal by Löwdin's method, and our own script averages over energy, so counts and shares are approximate.", "A shell's centre is the mean energy of the middle 80% of its filled states, over all its element's atoms, and its marks are the means around their 10% and 90% points. Its count includes its share of the bonds, so a formally empty shell has one too.", "Energies are from the Fermi level, and states are counted down to −17 eV. A shell may have gaps between its marks, so its centre is a mean and needn't be a level. Weight in a distant band can pull a mark far out, and the centre too.", "Densities of states are of both spins, and are converged to about 5%, except beside narrow peaks and in dips. Those at the Fermi level are averaged over about 0.1 eV, so beside a steep edge they take in its tail.", "The rest of the states lies in shells that aren't named, such as most elements' outer s, or in no orbital, as between the atoms. Most metals' empty p shells aren't projected on, so their neighbours' counts and shares take in part of that weight.", "These states are calculated without spin–orbit coupling, which would split Hf 5d."], "structure": {"cell": {"a": 8.538, "c": 5.106}, "sites": [["Hf", "6h", 0.0456, 0.2343, 0.25], ["Zr", "2c", "1/3", "2/3", 0.25], ["Zr", "6h", 0.4715, 0.3781, 0.25]], "relaxed_in": "r²SCAN", "starting_structure": "a calculated one from the Open Quantum Materials Database"}, "values": {"filled_shells": {"Hf 5d": {"electrons_per_atom": 3.0, "centre_eV": -1.69, "lower_mark_eV": -3.2, "upper_mark_eV": -0.5}, "Zr 4d": {"electrons_per_atom": 3.1, "centre_eV": -1.61, "lower_mark_eV": -3.0, "upper_mark_eV": -0.5}}, "states_at_the_fermi_level_per_eV_per_atom": 0.72, "mean_states_per_eV_per_atom_in_ranges_from_the_fermi_level": {"−1.5 to 0 eV": 1.1, "−0.3 to 0 eV": 0.62, "0 to 0.3 eV": 1.13, "0 to 1.5 eV": 1.5}, "shares_at_the_fermi_level_percent": {"Zr 4d": 54, "Hf 5d": 35, "the rest": 11}, "states_at_the_fermi_level_per_eV_per_atom_of_its_element": {"Hf 5d": 0.59, "Zr 4d": 0.68}}, "ground_state": {"method": "r²SCAN", "program": "our DFT code", "energy_above_hull_meV_per_atom": 35, "magnetic_order": "none"}, "notes_on_the_results": {"notes": ["Within 1.5 eV of the Fermi level the density of states, per eV and atom and averaged over about 0.1 eV, is highest (1.69) at −0.85 eV. It stays above half of that from −2.73 to −0.53 eV, which reaches beyond those 1.5 eV. Within 1.5 eV of the Fermi level it is lowest (0.55) at −0.40 eV."]}, "run_times": {"this_property": ["Our DFT code, r²SCAN single point with density of states (14 atoms, 175 k-points, 1,053-point k-mesh for the density of states): 36 s on 16 vCPUs (AMD EPYC)."]}}